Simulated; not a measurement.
{"formula": "Fr2KMoF6", "space_group": "Fm-3m", "property": "effective masses", "method": {"name": "r²SCAN+U without spin–orbit coupling or phonons, as the bare bands' conductivity masses, averaged over each edge's carriers at 300 K", "program": "The DFT code and BoltzTraP2 26.3.1"}, "notes": ["The distance to the next band is the least at one k-point, among the states within 0.1 eV of the edge.", "A density-of-states mass is that of one band with both spins which would hold as many carriers.", "Spin–orbit coupling on its heavy atoms can change the masses markedly.", "The moments are held in their order, which a real crystal may have lost at 300 K. Another order, even of nearly the same energy, can halve or double a heavy mass.", "These masses can depend strongly on the U, and with the same U two codes differed by a quarter in one of our tests. Real carriers in such a crystal may hop as small polarons, which are left out.", "The remaining notes are on the crystal's structure and ground state.", "Nearly all the compounds of Fr from which the hull is built are copies of like elements' compounds, so a missing competing phase is likelier than usual.", "The gap in r²SCAN+U may be too narrow, but a U on Mo or W can also open a gap in a crystal that is really a metal.", "r²SCAN+U can choose the wrong magnetic order, or give one to a crystal that really has none."], "caution": "Some of these results are doubtful; see the notes after them.", "values": {"electron_mass_mₑ": 0.41, "electron_density_of_states_mass_mₑ": 0.26, "effective_density_of_conduction_states_at_300_K_per_cm3": 3.3e+18, "conduction_bottom_at": "Γ", "distance_to_the_next_conduction_band_of_its_spin_eV": 1.03, "distance_to_the_conduction_bottom_of_the_other_spin_eV": 0.17, "hole_mass_mₑ": 35, "hole_density_of_states_mass_mₑ": 30, "effective_density_of_valence_states_at_300_K_per_cm3": 4.1e+21, "valence_top_at": "X", "distance_to_the_next_valence_band_of_its_spin_eV": 0.0, "distance_to_the_valence_top_of_the_other_spin_eV": "over 3"}, "structure": {"cell": {"a": 9.303}, "sites": [["Fr", "8c", 0.25, 0.25, 0.25], ["K", "4a", 0, 0, 0], ["Mo", "4b", 0.5, 0.5, 0.5], ["F", "24e", 0.2773, 0, 0]], "relaxed_in": "r²SCAN+U (U = 2.7 eV on Mo)", "starting_structure": "a guess, made by putting other elements into another crystal's structure, with its cell estimated from like compounds, by learned potentials and a fit to DFT's volumes"}, "ground_state": {"method": "r²SCAN+U", "program": "dft", "energy_above_hull_meV_per_atom": 0, "magnetic_order": "ferromagnetic", "kind_of_order_is_decided_in_this_method": false}, "notes_on_the_results": {"notes": ["Holes, whose edge lies at X: 34.6 mₑ in all directions. Their density-of-states mass, that of one band with both spins which would hold as many carriers as all their valleys do, is 30.0 mₑ. Two bands of one spin meet at the edge, to within 5 meV. The other spin's edge lies about 3.13 eV lower.", "The remaining notes are on the crystal's structure and ground state.", "The magnetic order is undecided, since the lowest states are too close to rank with confidence.", "The gap depends on the order: in r²SCAN+U and on the same k-points, another state, with opposed spins and no net moment, has a gap that is 0.08 eV wider."], "on_the_method": {"known_error": "We have no test on magnets or on bands as narrow as its holes', whose masses depend strongly on the functional and the U, and whose real carriers often hop as small polarons."}}, "run_times": {"this_property": ["r²SCAN+U single point with band energies, 3 runs (10 atoms, 6×6×6 k-mesh, spin-polarised): from 13 s (bands at 1 k-point) to 29 s (bands at 31 k-points) on 4 vCPUs, summing to 57 s.", "r²SCAN+U single point with band energies, 3 runs (10 atoms, 6×6×6 k-mesh, spin-polarised): from 8 s (bands at 78 k-points) to 48 s (bands at 320 k-points) on 16 vCPUs, summing to 95 s.", "BoltzTraP2, band interpolation and Boltzmann transport (10 atoms, 5 bands, 89 irreducible k-points): 4 s on 4 vCPUs (AMD EPYC).", "Together these used 29 vCPU-minutes."]}}